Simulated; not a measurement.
{"formula": "Y2In3Ga2", "space_group": "Cmmm", "property": "electric field gradients and quadrupole couplings", "method": {"name": "r²SCAN", "program": "dft", "known_error": "In our tests on 74 crystals, 83 quadrupole couplings of various elements lay typically 10% from the measured ones, and within 25% four times in five, though small ones can be far off."}, "notes": ["The gradients are for atoms at rest. Vzz is the tensor's principal value of largest size. A coupling is the size of eQVzz/h, for the isotope's tabulated quadrupole moment Q (Stone, IAEA, INDC(NDS)-0833, 2021). A site's number counts its element's sites in the structure's order.", "Spin–orbit coupling is left out, which can move the gradients at and beside In. In our tests it moved some heavy elements' by next to nothing, and Bi's in Bi₂Se₃ by over half.", "At Y, In1 and In2, a coarser mesh of k-points may change the gradient by up to a quarter, or by 0.04 × 10²¹ V/m² where it is small."], "caution": "Some of these results are doubtful; see the notes after them.", "values": {"sites": {"Y": {"Vzz_1e21_V_per_m2": -1.8, "asymmetry": 0.1}, "In1": {"Vzz_1e21_V_per_m2": -13.5, "asymmetry": 0.28, "isotope": "115In", "quadrupole_coupling_size_MHz": 252, "highest_NQR_line_MHz": 41.8}, "In2": {"Vzz_1e21_V_per_m2": -6.68, "asymmetry": 0.64, "isotope": "115In", "quadrupole_coupling_size_MHz": 125, "highest_NQR_line_MHz": 20.1}, "Ga": {"Vzz_1e21_V_per_m2": 5.14, "asymmetry": 0.84, "Vzz_axis": "along b (towards a neighbouring In)", "isotope": "69Ga", "quadrupole_coupling_size_MHz": 21.3, "highest_NQR_line_MHz": 11.8}}}, "structure": {"cell": {"a": 4.032, "b": 19.451, "c": 4.25}, "sites": [["Y", "4i", 0, 0.1688, 0], ["In", "2a", 0, 0, 0], ["In", "4j", 0, 0.4245, 0.5], ["Ga", "4j", 0, 0.286, 0.5]], "relaxed_in": "r²SCAN", "starting_structure": "a calculated one from the Alexandria database"}, "ground_state": {"method": "r²SCAN", "program": "dft", "energy_above_hull_meV_per_atom": 92, "magnetic_order": "none"}, "notes_on_the_results": {"notes": ["By Löwdin's projections, Ga's p orbital along the axis of Vzz holds 0.76 electrons, and the two across it 0.87 each on average. These counts move charge from anions to cations, so they compare only between sites with like neighbours, and to about 0.03 electron. In our tests an imbalance of under 0.2 electron followed the gradient poorly.", "Where the asymmetry is near 1, Vzz's sign and axis say little."]}, "run_times": {"this_property": ["r²SCAN single point with electric field gradients, 2 runs (7 atoms): 12 s (1,296 k-points) and 18 s (2,340 k-points) on 16 vCPUs (AMD EPYC).", "r²SCAN single point (7 atoms, 560 k-points): 22 s on 4 vCPUs (AMD EPYC).", "Together these used 9.5 vCPU-minutes."]}}